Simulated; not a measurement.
{"formula": "Ba2InSbO6", "space_group": "Fm-3m", "property": "point defect", "of": {"defect": "Si on Sb's site"}, "method": {"name": "HSE06 supercell at one k-point, with the atoms held where r²SCAN left them after a search in PBEsol, and corrected for its size", "program": "VASP 6.6.1, with our DFT code for the band gap and the permittivities, and pydefect 0.10.1 for the correction", "known_error": "Only two deep acceptors' levels were checked, which were 0.06 and 0.13 eV deeper than measured; it binds localised holes less deeply than our study in r²SCAN, by up to 2 eV in the widest gaps."}, "notes": ["Each charge's spin was chosen at a k-point that splits degenerate levels, and in PBEsol unless another came close there, so a higher one may be the true one. Only the nearest neighbours are listed, so longer bonds may be left out.", "The remaining notes are on the crystal's structure and ground state.", "The gap of an oxide of Zn, Cd, In or tetravalent Sn in r²SCAN is often half the real one."], "caution": "Some of these results are doubtful; see the notes after them.", "values": {"host_band_gap_eV": 2.62, "stable_charges": null, "transition_levels": [{"charges": "+1/0", "above_valence_band_eV": null, "below_conduction_band_eV": null}, {"charges": "0/-1", "above_valence_band_eV": 1.15, "below_conduction_band_eV": 1.47}]}, "structure": {"cell": {"a": 8.291}, "sites": [["Ba", "8c", 0.25, 0.25, 0.25], ["In", "4a", 0, 0, 0], ["Sb", "4b", 0.5, 0.5, 0.5], ["O", "24e", 0.26, 0, 0]], "relaxed_in": "r²SCAN", "starting_structure": "a calculated one from the Materials Cloud three-dimensional crystals database, as copied in the data set Massive Atomic Diversity"}, "ground_state": {"method": "r²SCAN", "program": "our DFT code", "energy_above_hull_meV_per_atom": 0, "magnetic_order": "none"}, "notes_on_the_results": {"notes": ["Charges from +3 to −1 were calculated, in a supercell of 60 atoms whose images lie 10.2 Å apart. There, at one mean-value k-point, away from Γ, VASP relaxed 17 defect structures with PBEsol, and then, with r²SCAN, the best at each charge that the defect held. A relaxation stops, often at its first step in the second functional, once it is predicted to gain under 4 meV more in the first or 8 meV in the second, and that gain is counted. One that runs out of steps may have up to 50 meV left. The size correction (after Kumagai and Oba) uses a static permittivity of 18.2.", "VASP then ran HSE06 on five of the defect's structures and on the perfect cell, with the atoms held. Those are the states that were stable in r²SCAN or might become so, and the hybrid hasn't tested any other charge. The valence-band top is the perfect cell's highest level, moved by r²SCAN's step from its k-point to the true top, and the gap of 2.6 eV is HSE06's by our DFT code. These values leave out spin–orbit coupling, which hardly changes the ground state's gap.", "The study in r²SCAN has these doubts. At a charge of +2 the last hole lies on the host, is repelled by the defect, and is bound by less than the valence-band top moves from r²SCAN to HSE06, so that charge isn't counted. At a charge of +1, but for the move of the valence-band top to HSE06's, holes are bound hardly more deeply than in the perfect crystal, if at all, and may lie on the host. So that charge isn't counted. By this method a hole also traps itself in the perfect crystal, by 0.28 eV, so no more than the rest of its depth binds it to the defect. Whether a charge more positive than 0 is stable isn't known, since that turns on an energy that this method can't give. The hybrid ran only on its structures, so a level beside a charge of +1 isn't settled here either.", "A charge of +2 isn't counted, since in r²SCAN the last carrier at +2 lies on the host, and is repelled by the defect.", "As the Fermi level rises through the gap, the defect's charge seems to go from +2 to +1, then 0, then −1. (+2/+1) isn't settled, and came out 0.32 eV above the valence-band top and 2.30 eV below the conduction-band bottom. (+1/0) isn't settled, and came out 0.51 eV above the valence-band top and 2.11 eV below the conduction-band bottom. (0/−1) lies 1.15 eV above the valence-band top and 1.47 eV below the conduction-band bottom.", "Counting from the valence-band top, the study from r²SCAN's energies, in the same gap, has (+2/+1) at 0.52 eV; (+1/0) unsettled at 1.04 eV; (0/−1) at 1.35 eV. That study's energy at a charge of 0 isn't plain r²SCAN's, whose self-interaction tends to spread a carrier. The trapped hole's energy is taken from its orbital, as calculated in the same structure without that carrier. Not all of that study's levels are settled.", "At a charge of −1, it has 6 O at 1.87 Å, where Sb had 6 O at 1.99 Å. At a charge of 0, with one unpaired electron and 87% of the atoms' spin on two O, it has 6 O at 1.79 to 1.90 Å, where Sb had 6 O at 1.99 Å. At a charge of +1, with two unpaired electrons and 92% of the atoms' spin on six O, it has 6 O at 1.82 Å, where Sb had 6 O at 1.99 Å. At a charge of +2, with one unpaired electron and 93% of the atoms' spin on six O, it has 6 O at 1.80 Å, where Sb had 6 O at 1.99 Å.", "At a charge of +2, HSE06 leaves a force of 1.0 eV/Å, net of any in the perfect cell, on an atom, so that state might gain up to some tenths of an eV by relaxing. With self-interaction taken out, the study in r²SCAN traps a hole 1.35 eV from the valence-band top, at a charge of 0. Methods can differ by half an eV or more on such a carrier, even on one structure.", "HSE06 often makes so wide a gap too narrow, by a few tenths of an eV or, in the widest, by over 2 eV, so levels may lie further from one edge or both than is given, and one just inside the true gap may be missed."]}, "run_times": {"this_property": ["Our DFT code, HSE06 single point (10 atoms, 4×4×4 k-mesh): 19 s on 16 vCPUs (AMD EPYC).", "Our DFT code, r²SCAN single point with band energies (10 atoms, 5×5×5 k-mesh, bands at 4 k-points): 6 s on 4 vCPUs (AMD EPYC).", "Our DFT code, r²SCAN DFPT Γ-point phonons, permittivity and Born charges with their ground state (10 atoms, 5×5×5 k-mesh, further k-points of its own for the field's response): 25 s on 16 vCPUs (AMD EPYC).", "pydefect, finite-size charge corrections, 29 runs: 2 to 3 s each on 4 vCPUs (AMD EPYC), summing to 60 s.", "Its runs, timed or not, include those on the perfect crystal, and the semilocal search for the defect's structures."]}}